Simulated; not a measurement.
{"film": "amorphous In–Ga–Zn oxide (In:Ga:Zn = 4:2:3)", "defect": "a doubly ionised oxygen vacancy", "series": "Oxygen vacancies in whole cells of amorphous In–Ga–Zn oxides, from film to film", "method": "Plane-wave PAW DFT in our DFT code, at the one k-point (¼, ¼, ¼) and at the film's own fixed lattice. r²SCAN found the structures, with the middle of a smooth cutoff at 330 eV in the searches and then at 540 eV. HSE06, DD-PBE0 and HISS are single points at those structures, at 510 eV. DD-PBE0 has 1/ε∞ = 0.267 of exact exchange, by the film's calculated ε∞, and HISS is a double range-separated hybrid. An even number of electrons was relaxed without spin, and then tested for a lower magnetic state in r²SCAN, but not in the hybrids. \"HSE06, relaxed\" has each structure converged again in HSE06. The search alone was at the k-point (½, ½, ½). A site is named by the metals about its O in the perfect film. A vacancy's site is the O's place that is left over when all O are matched to those by the least movement. The vacancy was relaxed at every O, and again with each near O halfway into it. Further starts came from a learned potential, which relaxed nine hard shakes at every O, and annealed the 16 lowest sites for 16 ps at up to 900 K. The neutral vacancy was relaxed at every O and about the lowest ionised forms, with metals drawn together, but had no anneal of its own, which may raise the level. A neutral form counts only if it keeps its electrons, though one that gives them to the conduction band may lie lower. A minimum or a hop wasn't kept if its atoms that move over 0.5 Å (16 or more, for a neutral form) form a chain across the cell, and so join their own images. A glass can relax for good when it's disturbed. So at low or limiting minima the defect was undone and the film relaxed, and any gain of over 0.05 eV was added back there, and at each minimum that is nearer to that film than to the first. That test can miss a gain, so a low site may still owe some of its depth to one. It can also find a gain that a form hadn't taken, which puts that form too high. A vacancy's O was put back in its own place and in other holes, 24 of them for the lowest sites. A minimum's chain across the cell was counted from the first film. But once the search had ended, up to two refused minima of charge +2 were tested further, if they lay over 0.05 eV under the lowest and had no chain as counted from a film that had relaxed for good. Each was kept if it stayed that low after more tests for a gain, and also after allowing for its change against plain vacancies in a cell four times as large. A gain that those tests found was also added back at any kept minimum that is nearer to its film than to every earlier one. The table's energies are r²SCAN single points at 540 eV on the search's structures. An O's lowest minimum may also be one that the search for hops came upon, and the low sites were searched hardest. The cell's lowest were relaxed again at 540 eV. A linear fit of ours, of the hybrids' energies to interatomic distances, then picked any further minima of charge +2 that a hybrid might put under the lowest, and up to three of those were converged too. One was passed over if it lay in another relaxed film, or if its own or a neighbour's undoing showed a gain in r²SCAN, or by that fit one of over half its depth in a hybrid. No value is the fit's. A formation energy has the Fermi level at the same method's conduction edge, with the atoms at rest, counts O from ½O₂ and H from ½H₂, and has Kumagai and Oba's correction for a charge's images, as the mean over the cell's converged structures at that charge. The level is the Fermi level at which the lowest forms that were found at the two charges tie, wherever they lie in the cell. It's counted from that edge, so one in the gap is negative. Lengths, charges and harmonic wavenumbers are r²SCAN's. In, Ga and Zn count as bonded to O within 2.65, 2.35 and 2.5 Å, and to H within 2.45, 2.2 and 2.25. A bond to O is broken or made if it passes that by 0.15 Å on both sides.", "film's_making": "The film is modelled by 6 cubic, periodic and stoichiometric cells of 168 atoms, with no surface and no hydrogen of their own. A learned potential cooled each from a melt, at 10 K/ps from 1,900 to 700 K, at no pressure. 2 more of this film's cells were dropped for beginning to crystallise. r²SCAN relaxed the cells to zero pressure, though a cube keeps a shear stress of about 1 GPa, and aged them: it put a vacancy (neutral, and +2) or a proton at each O, or a hydride beside each metal atom, relaxed, undid that and relaxed again, and kept any form that was over 0.04 eV lower with no O–O or metal–metal bond. A wider search can still find lower ones. A sputtered or ALD film isn't made so, and its structure may differ.", "known_errors": "In six cells of different compositions, r²SCAN's search for the ionised vacancy went on with more starts at every O, about 65% more hops and a longer anneal at 1,000 K, which lowered the lowest site in two, by 0.05 and 0.15 eV (2 and 10% of the long-range barrier). None of those cells was of lowered density. A minimum that is nearer to several relaxed films than to the first takes the greatest of their gains, which may be too much. At the search's own sites every method takes r²SCAN's gain, which the lowest has in about a third of the cells. Some of a site's depth in a hybrid may be a gain of the film's that r²SCAN lacks. The remaining tests were of defects at single sites in such films. Forms in five compositions were relaxed again in cells eight times as large, in r²SCAN at the lower cutoff and with no new search. Some bare vacancies then gave their electrons to the band, and fell by 0.4 to 1.5 eV (30% of r²SCAN's gap or more), so the small cell can hold forms that a film wouldn't. They were all three neutral ones whose filled level lay within 0.3 eV of the conduction edge, three of 13 from there to 0.7, and seven of nine at +1 within 0.6, but none of 13 deeper forms. With electrons kept at the defect, 39 levels moved by 0.05 eV (root mean square; 4% of that gap), and 81 formation energies by 0.06, but 20 others, in which more than five atoms move over 0.5 Å, by 0.18 (15%). At the same structures, 16 r²SCAN levels differed in VASP by 0.04 eV, and 40 formation energies by 0.07 (root mean squares; 3 and 5% of the gap). From each method's conduction edge, 29 levels lay on average 0.57 eV higher in r²SCAN than in the RPA with G₀W₀'s edge, and 0.40 higher in HSE06 (19 and 14% of G₀W₀'s gap). DD-PBE0's and HISS's differed from the RPA's by 2 and 5% of it (root mean squares), though their gaps are 17% wider.", "lab_check": "We found no measured thermodynamic level or formation energy of this defect in an amorphous film, so those and their trends with composition are unchecked. In crystalline ZnO, each method makes the vacancy deep, with no stable +1 charge, as is observed. Its filled level's depth there was 32% (1.0 eV) less than its absorption peak's energy in HSE06, which misses our bar of 0.8 eV, and 9 to 11% less in DD-PBE0 and HISS. With no bar set, 53 neutral vacancies' filled levels in amorphous InGaZnO₄ were compared with the mean optical depths of states in two sorts of transistor, which were put down to vacancies only by comparison with DFT. On average HSE06's were 17 and 31% too shallow, DD-PBE0's 36 and 13% too deep, and HISS's within 15%. HSE06's gap of amorphous InGaZnO₄ is 21% under measured ones, and DD-PBE0's and HISS's are 8 to 9% over.", "cell": {"name": "cell 6", "atoms": "In32 Ga16 Zn24 O96", "side_Å": 13.03, "film's_density_g/cm³": 6.04, "defects_per_cm³": "5e+20"}, "table_in_r²SCAN": {"columns": "the O that was taken out and its metals; after a plain relaxation, the O whose place is vacant, the furthest move of an atom in Å and the energy; and the energy of the lowest minimum that was found with the first O's place vacant. Energies are in eV, over the table's lowest.", "rows": ["72 InGa2 72 1.1 1.92 0.89", "73 In3Zn 73 0.7 0.94 0.89", "74 In2Zn2 74 1.1 2.23 2.23", "75 In2Zn2 130 2.7 0.25 none", "76 In2GaZn 76 1.2 2.06 1.91", "77 In3Zn 77 1.0 1.72 1.31", "78 InGa2 78 0.7 1.43 1.43", "79 InGaZn 79 1.0 1.61 0.98", "80 In2Ga 80 0.6 1.56 1.56", "81 InZn3 81 0.8 1.62 1.14", "82 GaZn3 82 1.2 1.47 1.47", "83 InZn3 83 1.0 2.52 2.52", "84 GaZn2 84 1.2 0.89 0.45", "85 In3Zn 85 1.0 2.64 2.64", "86 InGaZn 86 0.9 2.07 1.93", "87 In2Ga 87 0.8 1.22 1.19", "88 InZn3 88 0.9 0.60 0.42", "89 In2GaZn 89 0.8 1.91 1.91", "90 In3 90 1.2 1.79 1.79", "91 InGaZn2 91 1.2 2.38 2.38", "92 InGa3 92 0.6 1.67 1.16", "93 In3Ga 93 1.0 1.21 1.03", "94 In2Zn2 94 0.7 2.12 2.08", "95 InGaZn 134 1.5 0.88 0.53", "96 In2Zn 96 1.2 2.81 2.81", "97 InGaZn 97 1.4 1.28 1.28", "98 In3Zn 98 0.8 2.25 2.25", "99 In2Zn2 99 1.1 2.14 2.14", "100 InGaZn 100 1.1 2.32 2.32", "101 In2GaZn 101 0.9 1.67 1.40", "102 In2Zn2 102 0.9 2.11 2.11", "103 In3 103 0.7 2.36 2.36", "104 InGaZn 134 1.8 2.14 none", "105 In2GaZn 128 1.4 1.05 1.14", "106 In3 106 0.9 1.75 1.75", "107 In3 107 0.5 1.38 1.37", "108 In2Ga 130 2.6 0.25 none", "109 In3Zn 109 1.8 1.46 1.46", "110 In2Zn 110 0.6 2.63 2.49", "111 InZn3 131 1.9 1.29 1.50", "112 In4 112 0.5 0.90 0.74", "113 InZn3 113 0.5 1.29 1.29", "114 In2GaZn 114 0.7 1.17 0.93", "115 In2Ga 115 1.1 2.43 2.04", "116 In3Zn 116 0.9 2.24 2.13", "117 InGa2 117 1.1 1.89 1.89", "118 In2GaZn 118 0.5 1.20 1.20", "119 InZn3 119 0.6 0.80 0.53", "120 In2Zn2 120 1.1 1.11 0.62", "121 Ga2Zn 121 0.9 1.71 1.51", "122 In2GaZn 122 1.2 0.89 0.73", "123 In2Zn2 123 1.0 0.69 0.69", "124 In2Zn2 101 1.6 1.51 1.98", "125 InGa2Zn 125 0.7 2.59 2.29", "126 In2Zn 126 0.9 1.49 0.70", "127 In2GaZn 127 0.8 1.34 1.34", "128 In2GaZn 128 0.9 0.88 0.70", "129 In2Ga 129 0.6 1.25 0.90", "130 In2Zn 130 0.7 0.25 0.00", "131 InGaZn 131 0.5 1.34 0.98", "132 In2GaZn2 128 2.2 0.88 1.18", "133 InGaZn2 133 0.5 2.46 1.98", "134 Ga2Zn 134 0.9 0.91 0.30", "135 In3 135 1.0 1.69 1.69", "136 InGaZn 136 0.5 3.18 3.18", "137 In3 137 0.5 2.77 2.77", "138 InZn3 138 0.7 1.39 1.39", "139 In2Ga 139 0.6 1.13 0.83", "140 In3Zn 140 0.8 2.39 2.39", "141 In2Zn 141 0.7 1.71 1.07", "142 GaZn2 142 0.6 0.27 0.27", "143 In2GaZn 112 2.6 0.90 none", "144 InGaZn2 144 0.7 0.70 0.24", "145 InGaZn 142 3.0 0.27 1.97", "146 InGaZn 141 1.8 2.34 none", "147 In2Ga 147 0.8 2.39 2.26", "148 In2GaZn 148 1.8 2.56 2.51", "149 In4 149 0.6 2.47 2.47", "150 InGaZn 155 2.4 1.45 2.65", "151 Ga3Zn 134 2.4 0.88 none", "152 InGaZn2 152 0.5 2.37 1.25", "153 In2Ga 165 1.8 1.90 1.79", "154 InGa2Zn 154 1.3 1.37 1.37", "155 In2Zn 155 1.8 1.08 0.98", "156 InGaZn 156 0.8 1.24 0.91", "157 In2Zn 157 1.7 1.56 1.56", "158 InGaZn2 158 0.5 1.30 1.24", "159 In4 159 0.7 0.93 0.93", "160 InGaZn 160 0.8 1.68 0.69", "161 In2Ga 161 0.7 1.04 0.87", "162 In2Zn2 162 1.4 0.94 0.53", "163 In2Ga 163 1.1 1.43 1.43", "164 InGaZn 164 0.8 2.75 2.47", "165 In2Ga 165 0.6 1.58 1.58", "166 InGa2 166 1.1 0.27 0.03", "167 In2Ga2 167 0.6 1.78 1.78"], "after_a_plain_relaxation": {"mean_eV": 1.57, "standard_deviation_eV": 0.68, "mean_by_metals_eV": {"InZn3": "1.36 at 7 sites", "InGa2": "1.38 at 4 sites", "In2GaZn": "1.42 at 11 sites", "In4": "1.43 at 3 sites", "In2Zn2": "1.45 at 9 sites", "In2Ga": "1.47 at 11 sites", "In2Zn": "1.65 at 7 sites", "InGaZn": "1.75 at 14 sites", "InGaZn2": "1.84 at 5 sites", "In3Zn": "1.95 at 7 sites", "In3": "1.96 at 6 sites"}}}, "cell's_gap_eV": {"r²SCAN": 1.01, "HSE06": 2.14, "DD-PBE0": 3.0, "HISS": 3.04, "HSE06, relaxed": 2.21}, "lowest_at_charge_+2": [{"site": "O 130 (In2Zn)", "its_metals_in_the_perfect_film_(and_how_many_O_each_has)": "Zn at 1.92 Å (4 O), In at 2.06 Å (5 O), In at 2.12 Å (5 O)", "film's_change": {"furthest_move": "O by 1.51 Å", "move_over_0.5_Å": "3 O, 3 Zn and 1 In", "bonds_broken": "2 In–O and 2 Zn–O", "bonds_made": "6 In–O and 2 Zn–O"}, "formation_energy_eV": {"r²SCAN": 1.67, "DD-PBE0": 2.7, "HISS": 2.93}, "notes": ["Here or in a minimum beside it the film itself has relaxed for good, for which 0.25 eV, from the search, was added to every method's energy."]}, {"site": "O 166 (InGa2)", "its_metals_in_the_perfect_film_(and_how_many_O_each_has)": "Ga at 1.84 Å (4 O), Ga at 1.88 Å (4 O), In at 2.13 Å (5 O)", "film's_change": {"furthest_move": "O by 1.50 Å", "move_over_0.5_Å": "6 O, 2 Ga, 2 In and 2 Zn", "bonds_broken": "2 In–O and 2 Zn–O", "bonds_made": "5 In–O, 3 Ga–O and 2 Zn–O"}, "atoms_within_3.5_Å_xyz": "In 0.55 -1.02 0.68; O -0.10 0.69 1.81; O -1.04 -1.27 -1.13; O 1.68 -1.66 -0.99; O 2.14 1.19 -0.95; Ga -1.85 1.32 1.60; O 2.46 -0.57 1.78; O -3.02 0.21 0.69; Ga 2.28 -0.18 -2.16; In -1.76 0.06 -2.63; O 0.02 -2.96 1.27; O 0.58 -0.27 -3.19; O -1.47 2.85 0.62; Zn -2.92 -1.71 -0.67; Zn 3.25 0.91 0.73; In 0.29 -2.42 -2.50", "formation_energy_eV": {"r²SCAN": 1.7, "HSE06": 2.27, "DD-PBE0": 3.08, "HISS": 3.7, "HSE06, relaxed": 2.39}}], "lowest_at_charge_0,_from_214_starts": [{"site": "O 158 (InGaZn2)", "trapped_electrons": {"of_the_highest_filled_level": "In with 4 O has 21% (and gains 0.62 e), Zn with 3 O has 20% (and gains 0.44 e)", "closest_of_those_metals": "In–Zn at 2.63 Å, against 3.32 in the perfect film"}, "film's_change": {"furthest_move": "Zn by 0.47 Å", "bonds_broken": "1 Zn–O", "bonds_made": "1 Zn–O"}, "formation_energy_eV": {"r²SCAN": 2.65, "HSE06": 2.4, "DD-PBE0": 2.43, "HISS": 2.73, "HSE06, relaxed": 2.4}}, {"site": "O 158 (InGaZn2)", "trapped_electrons": {"of_the_highest_filled_level": "In with 4 O has 21% (and gains 0.64 e), Zn with 3 O has 20% (and gains 0.43 e)", "closest_of_those_metals": "In–Zn at 2.62 Å, against 3.32 in the perfect film"}, "film's_change": {"furthest_move": "In by 0.45 Å"}, "atoms_within_3.5_Å_xyz": "In -0.65 -1.06 1.05; Zn 0.98 0.99 1.04; O -0.13 -0.94 -2.12; Zn 1.68 -0.68 -1.57; Ga -1.68 -0.13 -1.72; O -2.52 -0.80 -0.21; O 0.80 2.77 0.20; O -1.67 1.74 -1.86; O -0.56 -3.01 0.10; O 2.24 -2.07 -0.26; O 2.76 0.94 -1.31; O -2.10 2.08 1.22; O 2.83 0.40 1.59; O -1.78 -0.52 2.84; O 0.83 -2.37 2.32; Zn -1.17 3.26 0.08", "formation_energy_eV": {"r²SCAN": 2.66, "HSE06": 2.41, "DD-PBE0": 2.44, "HISS": 2.75, "HSE06, relaxed": 2.41}}], "level_(+2/0)_from_the_conduction_edge_eV": {"r²SCAN": 0.49, "HSE06": 0.23, "DD-PBE0": -0.13, "HISS": -0.1, "HSE06, relaxed": 0.17}, "methods_agree_on_its_sign": false, "notes": ["The defect was undone at 77 minima of charge +2, and gains of up to 0.25 eV were added back at 46 of all 572."], "run_times": ["rough r²SCAN relaxations of a search, in our DFT code, 113 runs (167 atoms): 60 to 3,745 s each on 4 vCPUs (AMD EPYC, Intel Xeon).", "relaxations with a learned potential, and not DFT, 2 runs (167 atoms): 43 to 73 s each on one shared H100.", "anneals by molecular dynamics, and relaxations with a learned potential, and not DFT, 2 runs (167 atoms): 444 to 449 s each on one shared H100.", "r²SCAN single points at the search's sites, with the search for lower states, in our DFT code, 6 runs (167 atoms): 2,972 to 5,617 s each on 8 vCPUs (AMD EPYC, Intel Xeon).", "r²SCAN relaxation and single point, in our DFT code, 15 runs (167 to 168 atoms): 157 to 632 s each on 8 vCPUs (AMD EPYC, Intel Xeon).", "single points in HSE06, DD-PBE0, HISS, with the search for lower states, in our DFT code, 26 runs (167 atoms): 39 to 60 s each on one H100.", "HSE06 relaxation and single point, in our DFT code, 10 runs (167 to 168 atoms): 23 to 32 s each on one H100.", "single points in HSE06, DD-PBE0, HISS, with the search for lower states, in our DFT code (168 atoms): 53 s on one H200.", "rough r²SCAN relaxations of a search, in our DFT code (168 atoms): 51 s on 8 vCPUs (AMD EPYC).", "single points in r²SCAN, HSE06, DD-PBE0, HISS, with the search for lower states, in our DFT code (168 atoms): 136 s on one H200.", "single points in HSE06, with the search for lower states, in our DFT code (168 atoms): 36 s on one H200.", "single points in HSE06, DD-PBE0, HISS, with the search for lower states, in our DFT code, 7 runs (167 atoms): 637 to 5,024 s each on 16 vCPUs (AMD EPYC, Intel Xeon).", "HSE06 relaxation and single point, in our DFT code, 5 runs (167 atoms): 385 to 1,103 s each on 16 vCPUs (AMD EPYC, Intel Xeon).", "the whole cell's rough r²SCAN force constants, by finite differences, in our DFT code, 9 runs (167 atoms): 6,828 to 27,617 s each on 4 vCPUs (AMD EPYC, Intel Xeon).", "r²SCAN saddle search and single point, in our DFT code, 19 runs (167 atoms): 195 to 963 s each on 8 vCPUs (AMD EPYC, Intel Xeon).", "HSE06 saddle search and single point, in our DFT code, 2 runs (167 atoms): 2,739 to 5,134 s each on 16 vCPUs (Intel Xeon).", "the whole cell's rough r²SCAN force constants, by finite differences, in our DFT code, 17 runs (167 atoms): 129 to 168 s each on one H100.", "HSE06 saddle search and single point, in our DFT code, 17 runs (167 atoms): 30 to 61 s each on one H100.", "the molecule O₂ in each method, in our DFT code (2 atoms): 291 s on 8 vCPUs (AMD EPYC)."]}